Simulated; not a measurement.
{"formula": "VO(OH)2", "space_group": "C2/c", "property": "Raman spectrum", "method": {"name": "harmonic modes at Γ, from force constants by displacements in r²SCAN+U+rVV10", "program": "The DFT code, with our own scripts for the modes and their symmetries", "known_error": "In our tests on 11 magnets with a gap, ten of them with a U, half of 62 measured Raman lines were met within 1.2%, and nine in ten within 3.8%."}, "notes": ["Only a few kinds of bond are examined in naming a mode's motion, so it may also stretch others.", "Scattering by magnons is left out.", "The remaining notes are on the crystal's structure and ground state.", "r²SCAN+U+rVV10 can choose the wrong magnetic order, or give one to a crystal that really has none.", "A U can give moments to a compound with one d electron that really has none, as it does the metal SrVO₃, and VO₂, whose ions really pair."], "caution": "The crystal's structure or ground state is in some doubt; see the notes after the results.", "structure": {"cell": {"a": 10.465, "b": 3.845, "c": 6.004, "beta": 124.03}, "sites": [["V", "4e", 0, 0.0841, 0.25], ["O", "4e", 0, 0.5071, 0.25], ["O", "8f", 0.1484, 0.002, 0.1455], ["H", "8f", 0.2251, 0.1898, 0.7387]], "relaxed_in": "r²SCAN+U+rVV10 (U = 1 eV on V)", "starting_structure": "a calculated one from the Materials Project"}, "values": {"lines_allowed_by_symmetry": 18, "strongest_line_cm-1": null, "strongest_line_percent_of_area": null, "strongest_line_efficiency_1e-9_per_cm_per_sr": null, "total_efficiency_1e-9_per_cm_per_sr": null, "lines": [{"frequency_cm-1": 116, "symmetry": "Bg", "kinetic_energy_and_motion": "O 66%, V 31%"}, {"frequency_cm-1": 188, "symmetry": "Ag", "kinetic_energy_and_motion": "V 77%, O 22%"}, {"frequency_cm-1": 247, "symmetry": "Ag", "kinetic_energy_and_motion": "O 91%; shifts OH groups"}, {"frequency_cm-1": 258, "symmetry": "Bg", "kinetic_energy_and_motion": "O 89%"}, {"frequency_cm-1": 302, "symmetry": "Bg", "kinetic_energy_and_motion": "V 51%, O 48%"}, {"frequency_cm-1": 341, "symmetry": "Bg", "kinetic_energy_and_motion": "O 51%, V 47%"}, {"frequency_cm-1": 417, "symmetry": "Bg", "kinetic_energy_and_motion": "O 77%, V 20%; shifts OH groups"}, {"frequency_cm-1": 433, "symmetry": "Bg", "kinetic_energy_and_motion": "O 84%; shifts OH groups"}, {"frequency_cm-1": 438, "symmetry": "Ag", "kinetic_energy_and_motion": "O 97%; shifts OH groups"}, {"frequency_cm-1": 543, "symmetry": "Bg", "kinetic_energy_and_motion": "O 68%, V 29%; shifts OH groups"}, {"frequency_cm-1": 543, "symmetry": "Ag", "kinetic_energy_and_motion": "O 95%; shifts OH groups"}, {"frequency_cm-1": 794, "symmetry": "Ag", "kinetic_energy_and_motion": "H 91%; turns OH groups"}, {"frequency_cm-1": 861, "symmetry": "Ag", "kinetic_energy_and_motion": "O 78%, V 20%; stretches V–O"}, {"frequency_cm-1": 1048, "symmetry": "Ag", "kinetic_energy_and_motion": "H 97%; turns OH groups"}, {"frequency_cm-1": 1149, "symmetry": "Bg", "kinetic_energy_and_motion": "H 93%; turns OH groups"}, {"frequency_cm-1": 1242, "symmetry": "Bg", "kinetic_energy_and_motion": "H 96%; turns OH groups"}, {"frequency_cm-1": 2928, "symmetry": "Ag", "kinetic_energy_and_motion": "H 93%; stretches O–H"}, {"frequency_cm-1": 3096, "symmetry": "Bg", "kinetic_energy_and_motion": "H 94%; stretches O–H"}], "optical_modes_by_where_symmetry_allows_them": {"Raman": "8Ag + 10Bg", "infrared": "7Au + 8Bu"}}, "ground_state": {"method": "r²SCAN+U+rVV10", "program": "dft", "energy_above_hull_meV_per_atom": 0, "magnetic_order": "ferromagnetic", "kind_of_order_is_decided_in_this_method": false}, "notes_on_the_results": {"notes": ["The lines' areas aren't calculated. The DFT code gives a magnet's only in a GGA, and in PBEsol without a U this one has no gap, or almost none.", "A separate calculation of its harmonic spectrum, by frozen waves, found no imaginary mode at its own wavevectors.", "The remaining notes are on the crystal's structure and ground state.", "The magnetic order is undecided, since the lowest states are too close to rank with confidence.", "The gap depends on the order: in r²SCAN+U+rVV10 and on the same k-points, another state, with opposed spins and no net moment, has a gap that is 0.28 eV wider."]}, "run_times": {"this_property": ["r²SCAN+U+rVV10 finite-difference Γ-point phonons with their ground state (12 atoms, 135 k-points, spin-polarised): 2.1 min on 16 vCPUs (AMD EPYC).", "PBEsol single point (12 atoms, 96 k-points, spin-polarised): 8 s on 4 vCPUs (Intel Xeon).", "Together these used 34 vCPU-minutes."]}}